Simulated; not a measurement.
{"formula": "TlYSeS", "space_group": "P-6m2", "property": "effective masses", "method": {"name": "r²SCAN+rVV10 without spin–orbit coupling or phonons, as the bare bands' conductivity masses, averaged over each edge's carriers at 300 K", "program": "The DFT code and BoltzTraP2 26.3.1", "known_error": "Without spin–orbit coupling, masses in compounds of Tl, Pb, Bi, Po or At can be far off, and in our tests on two lead chalcogenides were about four times the measured ones or more."}, "notes": ["A carrier's mass is the harmonic mean over directions.", "The distance to the next band is the least at one k-point, among the states within 0.1 eV of the edge.", "Spin–orbit coupling on its heavy atoms can change the masses markedly.", "The remaining notes are on the crystal's structure and ground state.", "The gap in r²SCAN+rVV10 is typically 20 to 30% too narrow, by our tests.", "With spin–orbit coupling a gap in r²SCAN+rVV10 is usually too narrow, so it needn't be nearer the real one than the gap without."], "structure": {"cell": {"a": 4.055, "c": 15.214}, "sites": [["Tl", "1a", 0, 0, 0], ["Tl", "1d", "1/3", "2/3", 0.5], ["Y", "2i", "2/3", "1/3", 0.2421], ["Se", "2g", 0, 0, 0.3495], ["S", "2h", "1/3", "2/3", 0.1463]], "relaxed_in": "r²SCAN+rVV10", "starting_structure": "a calculated one from the Open Quantum Materials Database"}, "values": {"electron_mass_mₑ": 0.69, "electron_masses_by_direction_mₑ": {"in the ab plane": 0.66, "along c": 0.76}, "electron_density_of_states_mass_mₑ": 1.1, "effective_density_of_conduction_states_at_300_K_per_cm3": 2.8e+19, "conduction_bottom_at": "K", "distance_to_the_next_conduction_band_eV": 0.21, "hole_mass_mₑ": 0.35, "hole_masses_by_direction_mₑ": {"in the ab plane": 0.55, "along c": 0.2}, "hole_density_of_states_mass_mₑ": 0.38, "effective_density_of_valence_states_at_300_K_per_cm3": 5.8e+18, "valence_top_at": "Γ", "distance_to_the_next_valence_band_eV": 0.8}, "ground_state": {"method": "r²SCAN+rVV10", "program": "dft", "energy_above_hull_meV_per_atom": 6, "magnetic_order": "none"}, "run_times": {"this_property": ["r²SCAN+rVV10 single point with band energies, 2 runs (8 atoms, 72 k-points): 21 s (bands at 28 k-points) and 29 s (bands at 30 k-points) on 4 vCPUs (Intel Xeon).", "r²SCAN+rVV10 single point with band energies, 4 runs (8 atoms, 72 k-points): from 14 s (bands at 136 k-points) to 23 s (bands at 320 k-points) on 16 vCPUs (Intel Xeon), summing to 78 s.", "BoltzTraP2, band interpolation and Boltzmann transport (8 atoms, 5 bands, 309 irreducible k-points): 17 s on 4 vCPUs (Intel Xeon).", "Together these used 25 vCPU-minutes."]}}